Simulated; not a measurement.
{"formula": "Y3Pt7Cu2", "space_group": "R-3m", "property": "plasma frequency and Fermi velocity", "method": {"name": "r²SCAN", "program": "The DFT code and BoltzTraP2 26.3.1", "known_error": "In our tests on 28 metals, its plasma frequencies missed the measured ones by 13% in the median and were mostly too high, most of all in the magnets Fe and FeSn, at 1.7 and 2.6 times the measured."}, "notes": ["BoltzTraP2 interpolated the bands from 826 irreducible k-points. The sums over the Fermi surface are at 300 K, without spin–orbit coupling. The plasma frequency is Drude's, unscreened. All electrons are taken to have one mean free path λ, which isn't calculated. Correlations that make electrons heavier are left out."], "values": {"plasma_frequency_eV": 2.93, "rms_fermi_velocity_1e5_m_per_s": 3.11, "resistivity_times_mean_free_path_1e-16_ohm_m2": 18.8, "lowest_plasma_frequency_eV": 2.78, "highest_plasma_frequency_eV": 3.0, "resistivity_times_mean_free_path_along_best_axis_1e-16_ohm_m2": 18.5, "resistivity_times_mean_free_path_along_worst_axis_1e-16_ohm_m2": 19.4}, "structure": {"cell": {"a": 5.392, "c": 25.279}, "sites": [["Y", "3a", 0, 0, 0], ["Y", "6c", 0, 0, 0.139], ["Pt", "3b", 0, 0, 0.5], ["Pt", "18h", 0.1648, 0.8352, 0.2524], ["Cu", "6c", 0, 0, 0.3337]], "relaxed_in": "r²SCAN", "starting_structure": "a calculated one from the Alexandria database"}, "ground_state": {"method": "r²SCAN", "program": "dft", "energy_above_hull_meV_per_atom": 31, "magnetic_order": "none"}, "notes_on_the_results": {"notes": ["The plasma frequency is 3.00 eV in the ab plane and 2.78 along c, with a root mean square of 2.93. On their own k-mesh, these sums have 0.60 states per eV and atom at the Fermi level.", "The resistivity times λ is 18.5 × 10⁻¹⁶ Ω m² in the ab plane and 19.4 along c, with a harmonic mean of 18.8."]}, "run_times": {"this_property": ["r²SCAN single point with band energies (12 atoms, 242 k-points, bands at 48 k-points): 29 s on 4 vCPUs (AMD EPYC).", "r²SCAN single point with band energies, 6 runs (12 atoms, 242 k-points): from 7 s (bands at 132 k-points) to 41 s (bands at 826 k-points) on 16 vCPUs, summing to 2.3 min.", "BoltzTraP2, band interpolation and Boltzmann transport, 4 runs (12 atoms): from 3 s (7 bands, 48 irreducible k-points) to 7 s (9 bands, 826 irreducible k-points) on 4 vCPUs (AMD EPYC), summing to 16 s.", "Together these used 40 vCPU-minutes."]}}